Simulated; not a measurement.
{"formula": "NbIrCuIn", "space_group": "F-43m", "property": "spin–orbit splittings at the band edges", "method": {"name": "r²SCAN with spin–orbit coupling", "program": "dft", "known_error": "In our tests on 11 semiconductors with no atom heavier than tellurium, r²SCAN's split-off energies were typically 5% under the measured ones (in Carrier and Wei, arXiv:cond-mat/0403409), while its gaps are usually too narrow, and its spin splittings have had only one test against measurement (Sakano et al., arXiv:1205.3005)."}, "notes": ["The bands, and so the gap, were made self-consistent with spin–orbit coupling, with no atom moved.", "Coordinates of k are in the reciprocal axes of the conventional cell.", "The remaining notes are on the crystal's structure and ground state.", "In an intermetallic compound, boride, carbide or silicide of a transition metal, the gap in r²SCAN can be too wide as well as too narrow."], "caution": "Some of these results are doubtful; see the notes after them.", "structure": {"cell": {"a": 6.345}, "sites": [["Nb", "4a", 0, 0, 0], ["Ir", "4c", 0.25, 0.25, 0.25], ["Cu", "4d", 0.75, 0.75, 0.75], ["In", "4b", 0.5, 0.5, 0.5]], "relaxed_in": "r²SCAN", "starting_structure": "a calculated one from the Open Quantum Materials Database"}, "values": {"r²SCAN_gap_without_the_coupling_eV": 0.39, "r²SCAN_gap_with_the_coupling_eV": 0.37, "valence_top_at": "L", "conduction_bottom_at": "near k = (1, 0.03, 0.01)", "valence_spin_splitting_meV": 0, "valence_spin_splitting_coefficient_α_eV_Å": 0.09, "conduction_spin_splitting_meV": 12, "conduction_spin_splitting_coefficient_α_eV_Å": 0.19}, "ground_state": {"method": "r²SCAN", "program": "dft", "energy_above_hull_meV_per_atom": 56, "magnetic_order": "none"}, "notes_on_the_results": {"notes": ["r²SCAN's gap with the coupling, 0.37 eV, is well under HSE06's with spin–orbit coupling, 0.73, which can make the spin splittings many times too large.", "Without the coupling, neither edge is a threefold level that lies clear of the other bands, so no split-off energy is given.", "Spins at the valence edge: the band's two branches lie within 1 meV of each other. Near L they part by 2αk, with a linear coefficient α of 0.09 eV Å along [1 1 1] and next to nothing across it. The two branches carry next to no spin.", "Spins at the conduction edge: the band's two branches lie 12 meV apart. The edge lies 0.031 Å⁻¹ from X, where time reversal makes them meet, and 2.9 meV lower than the band there. Near X they part by 2αk, with a linear coefficient α of 0.19 eV Å across [1 0 0] and next to nothing along it. The spins turn the opposite way to k as k goes round the point, in Dresselhaus's pattern. Their component along any one axis makes up at most 50% of their squared length, with each direction of k weighted by its splitting squared. The points that are equivalent to it, or nearly, have other axes, and over them all the share is 33%. Rashba's pattern makes up 0% of the spins' squared length, with the same weights."]}, "run_times": {"this_property": ["r²SCAN+SOC single point with band energies (4 atoms, 6×6×6 k-mesh, with a search for the band edges over many further k-points): 16 s on 4 vCPUs (Intel Xeon)."]}}